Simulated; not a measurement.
{"formula": "FePTe", "space_group": "P2_1/c", "property": "Seebeck coefficient against doping and temperature", "of": {"carriers": "electrons"}, "method": {"name": "Boltzmann equation at a constant relaxation time, on r²SCAN's bands with spin–orbit coupling", "program": "The DFT code and BoltzTraP2 26.3.1", "known_error": "In our only tests with gaps over 1 eV in r²SCAN, on three oxides and TiCoSb, whose gaps reach 2.2 eV, it fell short of all 14 measured coefficients, typically by a third."}, "notes": ["BoltzTraP2 interpolated the bands from 334 k-points that symmetry leaves distinct, and misses further points near the edges by about 2 meV.", "Each mass is that of one parabolic band with as many electrons and the same conductivity or Seebeck coefficient. Those are of the electrons alone, and count the undoped crystal's own among them.", "The values without an axis are for grains of all orientations side by side. In so low a symmetry the axes are the conductivity's principal ones, which are found anew at each doping and temperature.", "While one sign of carrier conducts, the coefficient depends on how the relaxation time changes with energy, and not on its length. The second set of values has scattering in proportion to the density of states, which in doped crystals missed measurements by more, nearly always falling short, and sometimes had the wrong sign.", "Doping only moves the Fermi level in the static crystal's bands, which is crude at 10²¹ per cm³. Phonon drag and polarons are left out, and whether the crystal can be so doped or so heated isn't calculated."], "caution": "Some of these results are doubtful; see the notes after them.", "values": {"net_doping_per_cm3": [1e+18, 1e+19, 1e+20, 1e+21], "seebeck_coefficient_microvolt_per_K": {"300 K": [-718, -521, -334, -173], "600 K": [-820, -624, -426, -232], "900 K": [-397, -610, -460, -263]}, "seebeck_coefficient_with_scattering_by_density_of_states_microvolt_per_K": {"300 K": [-538, -341, -160, -70], "600 K": [-711, -516, -323, -165], "900 K": [-321, -552, -410, -230]}, "seebeck_coefficient_by_axis_microvolt_per_K": {"best conducting": {"300 K": [-694, -498, -313, -167], "600 K": [-834, -638, -440, -248], "900 K": [-490, -639, -476, -277]}, "second": {"300 K": [-705, -508, -322, -187], "600 K": [-808, -612, -414, -217], "900 K": [-408, -592, -442, -245]}, "third": {"300 K": [-769, -571, -378, -165], "600 K": [-812, -618, -420, -228], "900 K": [-263, -584, -456, -260]}}, "conductivity_over_relaxation_time_1e18_per_ohm_m_s": {"300 K": [0.014, 0.14, 1.4, 12], "600 K": [0.011, 0.11, 1.1, 11], "900 K": [0.042, 0.11, 0.96, 9.3]}, "conductivity_over_relaxation_time_by_axis_1e18_per_ohm_m_s": {"best conducting": {"300 K": [0.018, 0.18, 1.8, 15], "600 K": [0.013, 0.13, 1.3, 13], "900 K": [0.05, 0.13, 1.2, 12]}, "second": {"300 K": [0.013, 0.13, 1.2, 12], "600 K": [0.011, 0.11, 1.1, 10], "900 K": [0.038, 0.098, 0.88, 8.3]}, "third": {"300 K": [0.012, 0.12, 1.2, 10], "600 K": [0.0091, 0.09, 0.9, 8.5], "900 K": [0.037, 0.086, 0.77, 7.4]}}, "undoped_seebeck_coefficient_microvolt_per_K": {"600 K": -310, "900 K": -306}, "undoped_seebeck_coefficient_with_scattering_by_density_of_states_microvolt_per_K": {"600 K": -127, "900 K": -230}, "undoped_seebeck_coefficient_by_axis_microvolt_per_K": {"best conducting": {"600 K": -303, "900 K": -403}, "second": {"600 K": -518, "900 K": -154}, "third": {"600 K": -110, "900 K": -336}}, "undoped_conductivity_over_relaxation_time_1e18_per_ohm_m_s": {"600 K": 0.00075, "900 K": 0.038}, "undoped_conductivity_over_relaxation_time_by_axis_1e18_per_ohm_m_s": {"best conducting": {"600 K": 0.00082, "900 K": 0.045}, "second": {"600 K": 0.00071, "900 K": 0.035}, "third": {"600 K": 0.00071, "900 K": 0.035}}, "undoped_carriers_of_each_sign_per_cm3": {"600 K": 4.3e+16, "900 K": 2.8e+18}, "fermi_level_above_the_conduction_band_bottom_eV": {"300 K": [-0.13, -0.07, 0.0, 0.07], "600 K": [-0.34, -0.23, -0.11, 0.02], "900 K": [-0.49, -0.4, -0.22, -0.03]}, "conductivity_mass_in_electron_masses": {"300 K": [2.0, 2.0, 2.0, 2.3], "600 K": [2.5, 2.5, 2.6, 2.7], "900 K": [2.9, 2.9, 2.9, 3.0]}, "seebeck_mass_in_electron_masses": {"300 K": [5.7, 5.8, 6.2, 7.6], "600 K": [6.4, 6.4, 6.4, 6.3], "900 K": [5.6, 5.6, 5.6, 5.4]}, "highest_power_factor_over_relaxation_time_1e10_W_per_m_K2_s": {"300 K": 37, "600 K": 57, "900 K": 65}, "doping_at_that_power_factor_per_cm3": {"300 K": 1e+21, "600 K": 1e+21, "900 K": 1e+21}, "seebeck_coefficient_at_that_power_factor_microvolt_per_K": {"300 K": -173, "600 K": -232, "900 K": -263}, "gap_of_these_bands_eV": 1.02}, "structure": {"cell": {"a": 6.048, "b": 5.938, "c": 6.032, "beta": 113.32}, "sites": [["Fe", "4e", 0.2956, 0.0172, 0.2959], ["P", "4e", 0.361, 0.1459, 0.6624], ["Te", "4e", 0.1563, 0.6246, 0.3602]], "relaxed_in": "r²SCAN", "starting_structure": "a guess, made by putting other elements into a known structure and scaling its cell"}, "ground_state": {"method": "r²SCAN", "program": "dft", "energy_above_hull_meV_per_atom": 74, "magnetic_order": "none"}, "notes_on_the_results": {"notes": ["The undoped crystal's own electrons and holes change the coefficient by 10 μV/K or more up to 10¹⁹ per cm³ at 900 K, and the second set's often at heavier doping and lower temperature too. Those values hang on the gap, and on giving electrons and holes the same relaxation time. r²SCAN usually makes a gap too narrow.", "The bands have a gap of 1.02 eV, against a gap of 1.04 eV without spin–orbit coupling.", "Within 0.3 eV of their bottom, the conduction bands have minima at the zone-boundary point k = (0.5, 0.5, −0.5) (one valley), at the zone-boundary point k = (0.5, 0.5, −0.5) (one valley, 0.04 eV higher), at the zone-boundary point k = (0.5, 0, 0) (one valley, 0.06 eV higher), at a point near k = (0.24, 0.5, 0.17) (2 valleys, 0.13 eV higher) and further off at other points. Here k is in the reciprocal axes of the conventional cell. Valleys with a barrier of under 15 meV between them count as one.", "The undoped values hang on the gap, and the coefficient above all on the assumption that electrons and holes have the same relaxation time. At 600 K they hold only for a perfect crystal, since a real one's defects can outnumber so few carriers. At 300 K the gap is too wide for the sums to give them.", "The highest power factor is sought among the dopings of 10¹⁷ to 10²¹ per cm³ that give the coefficient the carriers' own sign, and leave the Fermi level within 0.5 eV of the gap. At 300, 600 and 900 K it is still rising at one of those limits.", "The remaining notes are on the crystal's structure and ground state.", "The crystal's relaxation moved far from the starting structure.", "Without spin–orbit coupling, a narrow gap in r²SCAN of a compound of Sb, Te, Hg or Tl can be too wide as well as too narrow."]}, "run_times": {"this_property": ["r²SCAN+SOC single point with band energies, 4 runs (12 atoms, 48 k-points): from 15 s (bands at 12 k-points) to 61 s (bands at 146 k-points) on 16 vCPUs (Intel Xeon), summing to 2.5 min.", "BoltzTraP2, band interpolation and Boltzmann transport (12 atoms, 17 bands, 334 irreducible k-points): 10 s on 4 vCPUs (Intel Xeon).", "BoltzTraP2, band interpolation and search for valleys (12 atoms, 17 bands, 334 irreducible k-points): 5 s on 4 vCPUs (Intel Xeon).", "Together these used 41 vCPU-minutes."]}}